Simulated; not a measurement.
{"formula": "Ti4ZnAl3", "space_group": "P4/mmm", "property": "magnetic moments under pressure", "method": {"name": "r²SCAN, from cells of slightly less and more volume with the shape and atoms relaxed, at 0 K", "program": "dft", "known_error": "In our tests of r²SCAN on three strongly magnetic metals, the net moment's fall with pressure was within 12% of the measured one in two of them, but three times too small in YFe₂, and in 29 crystals whose d ln m/d ln V was 1 or more, another meta-GGA found no magnetic order in half, and typically differed by a factor of two in the rest."}, "notes": ["The remaining notes are on the crystal's structure and ground state.", "r²SCAN can give a metal moments that are too large, or that the real one lacks, and can choose the wrong order."], "caution": "The crystal's structure or ground state is in some doubt; see the notes after the results.", "values": {"log_moment_slope_with_log_volume": 1.1, "hydrostatic_bulk_modulus_GPa": 118}, "structure": {"cell": {"a": 2.808, "c": 16.169}, "sites": [["Ti", "2g", 0, 0, 0.1209], ["Ti", "2g", 0, 0, 0.3743], ["Zn", "1c", 0.5, 0.5, 0], ["Al", "1d", 0.5, 0.5, 0.5], ["Al", "2h", 0.5, 0.5, 0.2482]], "relaxed_in": "r²SCAN", "starting_structure": "a calculated one from the Alexandria database"}, "ground_state": {"method": "r²SCAN", "program": "dft", "energy_above_hull_meV_per_atom": 0, "magnetic_order": "antiferromagnetic", "kind_of_order_is_decided_in_this_method": false}, "notes_on_the_results": {"notes": ["With 2% less and more volume (steps of 0.02 in ln V), and the shape and atoms relaxed, in the same magnetic order, the pressure changes by +2.46 and −2.27 GPa, which is a bulk modulus of 118 GPa. Each 1% of volume changes a by 0.33% and c by 0.34%.", "The integral of the spin density's size, which is 0.27 μB per atom, changes by −2.02% when squeezed and by +2.36% when stretched, so d ln m/d ln V is 1.10.", "The remaining notes are on the crystal's structure and ground state.", "The magnetic order is undecided, since the lowest states are too close to rank with confidence."]}, "run_times": {"this_property": ["r²SCAN relaxation in a fixed cell, 5 runs (16 atoms, 324 k-points, spin-polarised): from 15 s (1 step) to 34 s (3 steps) on 16 vCPUs (AMD EPYC), summing to 2.2 min."]}}